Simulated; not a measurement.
{"formula": "BSe", "space_group": "P-3m1", "property": "infrared spectrum", "method": {"name": "r²SCAN+rVV10, from the harmonic vibrations at Γ and the Born charges, with the response to a field in r²SCAN", "program": "dft", "known_error": "In our tests of r²SCAN on 200 measured infrared and Raman lines of 41 crystals, half of the frequencies were within 1.6% and nine in ten within 7%, soft ones worst, but no intensity was compared with a measurement."}, "notes": ["By symmetry, the optical modes are 2A1g + 2Eg, seen in Raman spectra alone; and A2u + Eu, seen in infrared spectra alone.", "Only a few kinds of bond are examined in naming a mode's motion, so it may also stretch others.", "The lines are at their harmonic, transverse frequencies. Stability away from Γ wasn't calculated. Intensities are areas, averaged over directions and for a mole of the formula as it's written. A relative one has the largest as 100, and is null where symmetry forbids the line. Brackets give the direction of the field that is absorbed. Only the main shares of the kinetic energy are given.", "The remaining notes are on the crystal's structure and ground state.", "The gap in r²SCAN+rVV10 is typically 20 to 30% too narrow, by our tests."], "values": {"infrared_active_lines": 2, "strongest_line_cm-1": 547, "its_intensity_km_per_mol": 239, "total_intensity_km_per_mol": 241, "highest_polar_longitudinal_frequency_cm-1": 606, "lines": [{"frequency_cm-1": 131, "symmetry": "Eg", "relative_intensity": null, "raman_active": true, "kinetic_energy": "Se 94%"}, {"frequency_cm-1": 200, "symmetry": "A1g", "relative_intensity": null, "raman_active": true, "kinetic_energy": "Se 99%"}, {"frequency_cm-1": 547, "symmetry": "Eu (⊥ c)", "relative_intensity": 100, "raman_active": false, "kinetic_energy": "B 88%", "motion": "shifts B₂ groups"}, {"frequency_cm-1": 592, "symmetry": "Eg", "relative_intensity": null, "raman_active": true, "kinetic_energy": "B 94%", "motion": "turns B₂ groups"}, {"frequency_cm-1": 606, "symmetry": "A2u (∥ c)", "relative_intensity": 0, "raman_active": false, "kinetic_energy": "B 88%", "motion": "shifts B₂ groups"}, {"frequency_cm-1": 1041, "symmetry": "A1g", "relative_intensity": null, "raman_active": true, "kinetic_energy": "B 99%", "motion": "stretches B–B"}]}, "structure": {"cell": {"a": 3.256, "c": 7.17}, "sites": [["B", "2c", 0, 0, 0.1172], ["Se", "2d", "1/3", "2/3", 0.2454]], "relaxed_in": "r²SCAN+rVV10", "starting_structure": "a calculated one from the Alexandria database"}, "ground_state": {"method": "r²SCAN+rVV10", "program": "dft", "energy_above_hull_meV_per_atom": 15, "magnetic_order": "none"}, "notes_on_the_results": {"notes": ["The Born charges, as means over directions and each element's atoms, are 0.76 for B and −0.76 for Se. A line's dipole needn't follow from the mean Born charges, since their principal values run from 0.11 to 1.08 for B and from −1.08 to −0.11 for Se.", "The remaining notes are on the crystal's structure and ground state.", "The crystal's relaxation began in space group C2/m with 4 atoms in the primitive cell, and ended within 0.03 Å of the higher symmetry of space group P-3m1.", "The crystal lies 15 meV per atom above another structure of this formula, one from our own calculations in space group C2/m."]}, "run_times": {"this_property": ["r²SCAN+rVV10 finite-difference Γ-point phonons with their ground state (4 atoms, 128 k-points): 14 s on 16 vCPUs (Intel Xeon).", "r²SCAN DFPT permittivity and Born charges with their ground state (4 atoms, 128 k-points, 11×11×11 k-mesh for the density and further k-points of its own for the field's response): 82 s on 4 vCPUs (Intel Xeon).", "Together these used 9.2 vCPU-minutes."]}}